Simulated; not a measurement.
{"formula": "Sr3Pt2Ge4", "space_group": "C2/m", "property": "optical response and colour of a metal", "method": {"name": "r²SCAN", "program": "dft", "known_error": "In our tests on 21 metals, its reflectance near 633 nm missed the measured one by 4 percentage points in the median, but by 19 to 28 in copper, TiN and AuAl₂, and in an earlier test by 38 in VN."}, "notes": ["The spectrum is that of independent particles, without local fields or spin–orbit coupling. The free electrons' damping isn't calculated, but taken as 0.1 eV. The transitions between bands are smeared by 0.1 eV, and their lifetimes, which would smooth peaks and dips, are left out.", "A reflectance is a flat surface's at normal incidence, and the colour is that of its mirror reflection in daylight. They and ε are means over polarisations. The film is free-standing and has that mean ε, and the sunlight is AM1.5G. The sphere is far smaller than the wavelength, and a value for a range is a mean over photon energy. The dip is the lowest clear local minimum from 390 to 750 nm, and its place is only rough.", "The lowest plasmon is taken as the first energy at which ε₁ rises through zero with an ε₂ under 2, or under 5 if that zero is sharp. The strongest peak of energy loss can lie far higher. Over 8 eV ε₁ often grazes zero, so the plasmon can be many eV wide, and another zero could have counted. Its energy hasn't been tested against measurement."], "structure": {"cell": {"a": 12.066, "b": 4.153, "c": 8.895, "beta": 97.08}, "sites": [["Sr", "2a", 0, 0, 0], ["Sr", "4i", 0.3312, 0, 0.3367], ["Pt", "4i", 0.3907, 0, 0.7221], ["Ge", "4i", 0.0524, 0, 0.386], ["Ge", "4i", 0.2804, 0, 0.9356]], "relaxed_in": "r²SCAN", "starting_structure": "a calculated one from the Alexandria database"}, "values": {"unscreened_plasma_energy_of_free_electrons_eV": 3.69, "least_unscreened_plasma_energy_over_polarisations_eV": 1.1, "polarisation_of_plasmon_and_onset": "in the direction in which the crystal conducts best", "lowest_plasmon_eV": 13.19, "interband_onset_eV": null, "reflectance_percent": {"450 nm": 43, "550 nm": 46, "633 nm": 41, "650 nm": 41}, "permittivity_at_633_nm": {"ε1": 4.4, "ε2": 13}, "dip_in_reflectance": {"wavelength_nm": 420, "reflectance_percent": 38}, "interband_ε2": {"0.5 eV": 41, "0.75 eV": 27, "1 eV": 12, "1.25 eV": 10, "1.5 eV": 10, "2 eV": 13, "3 eV": 8.5, "5 eV": 5.3}, "colour_CIELAB": {"L*": 73, "a*": -5, "b*": 3, "C*": 6}, "sunlight_absorbed_by_an_opaque_piece_percent": 52, "daylight_through_a_10_nm_film_percent": 35, "width_of_hyperbolic_range_eV": 0.67, "absorption_of_a_small_sphere_in_water_um2_per_um3": {"400 to 700 nm": 16, "700 to 1350 nm": 7.0}, "mean_interband_ε2_from_800_to_2500_nm": 18}, "ground_state": {"method": "r²SCAN", "program": "dft", "energy_above_hull_meV_per_atom": 17, "magnetic_order": "none"}, "notes_on_the_results": {"notes": ["The free electrons' plasma energy is 3.69 eV (5.2 along b, 3.6 at 31° from c and 1.1 at 38° from a). The plasmon is given for light polarised in the direction in which the crystal conducts best. That polarisation's ε₁ first rises through zero at 1.51 eV, but with an ε₂ of 12 that is too damped to count as a plasmon. The lowest zero that is sharp, or has little loss, is the plasmon at 13.19 eV.", "Up to 8 eV, the mean ε₂ of the transitions between bands has local peaks of 14 at 2.1 eV and 10 at 3.4 eV. For light polarised in the direction in which the crystal conducts best, the ε₂ of the transitions between bands is already over 1 at 0.3 eV, the lowest energy that is looked at, so no onset is given. A clear window, in which it stays under 1 just above the plasmon, is looked for only where the plasmon lies under 5 eV.", "At 633 nm, by axis, ε is 1.3 + 13i at 28° from c, 3.9 + 22i along b and 8.0 + 4.1i at 35° from a. Depending on the polarisation, the reflectance runs from 26 to 53%, a contrast of 27 points.", "The absorption of a small sphere of it in water has no strong, clear peak between 0.5 and 5 eV, but rises to 79 μm² per μm³ by 5 eV. The sphere's plasmon needs ε₁ near −3.5 and a small ε₂.", "From 0.41 eV to 1.08 eV the crystal is hyperbolic: ε₁ is negative for one polarisation and positive for another, and in both larger in size than ε₂. The loss matters least at 0.84 eV, where ε is −35 + 20i along b and 9.1 + 2.1i at 40° from a. Its lower end is set by the positive ε₁, and just beyond it ε is 3.3 + 3.6i at 35° from a. Its upper end is set by the negative ε₁, and just beyond it ε is −13 + 13i along b."]}, "run_times": {"this_property": ["r²SCAN single point with independent-particle optics (9 atoms, 324 k-points, 149 bands, k·p interpolation between the k-points): 44 s on 16 vCPUs (AMD EPYC)."]}}